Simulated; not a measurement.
{"formula": "LiAl(CN2)2", "space_group": "Pbcn", "property": "refractive index and optical absorption", "method": {"name": "r²SCAN by independent particles, moved to HSE06's gap, without excitons, local fields, phonons or spin–orbit coupling", "program": "dft", "known_error": "In our tests on 54 crystals with direct gaps over 1.2 eV, it missed the refractive index measured below the gap by 3% on average, while Abbe numbers were about a quarter too high, and absorption near the edge was often only half the measured."}, "notes": ["Local fields, which are strong in a molecule or a molecular ion, would lower the index most along its bonds, and can halve the birefringence.", "Coordinates of k are in the reciprocal axes of the conventional cell.", "The remaining notes are on the crystal's structure and ground state.", "The gap in r²SCAN is typically 20 to 30% too narrow, by our tests."], "structure": {"cell": {"a": 9.17, "b": 6.406, "c": 5.381}, "sites": [["Li", "4c", 0, 0.1177, 0.25], ["Al", "4c", 0, 0.6216, 0.25], ["C", "8d", 0.2464, 0.3697, 0.088], ["N", "8d", 0.1138, 0.3986, 0.0659], ["N", "8d", 0.1238, 0.1549, 0.6081]], "relaxed_in": "r²SCAN", "starting_structure": "a calculated one from the Materials Project"}, "values": {"refractive_index_at_long_wavelengths": 1.94, "electronic_permittivity": 3.75, "refractive_index_at_589_nm": 1.97, "refractive_index_at_589_nm_by_polarisation": {"along a": 2.45, "along b": 1.69, "along c": 1.68}, "birefringence_at_long_wavelengths": 0.715, "birefringence_at_589_nm": 0.769, "abbe_number": 36, "onset_of_direct_absorption_at_1_per_μm_eV": 5.33, "onset_above_band_gap_eV": 0.49, "onset_of_direct_absorption_at_10_per_μm_eV": 6.04, "direct_absorption_at_589_nm_per_μm": 0, "efficiency_of_an_ideal_solar_cell_0.5_μm_thick_by_direct_absorption_percent": 0.0}, "ground_state": {"method": "r²SCAN", "program": "dft", "energy_above_hull_meV_per_atom": 0, "magnetic_order": "none"}, "notes_on_the_results": {"notes": ["Every transition is moved up by 0.81 eV, which makes the least direct gap 4.85 eV, as in HSE06. That is also its band gap, to within 0.02 eV.", "The transition across r²SCAN's least direct gap, at a point near k = (0, 0, 0.23), is weak: its Kane energy 2|p|²/m is 0.02 eV, as a mean over polarisations (0.00 along a, 0.00 along b and 0.06 along c). The first transition at that point whose mean Kane energy is 1 eV or more lies 2.15 eV higher.", "Direct absorption that is under 1 per μm, but can still matter in a thick piece, begins at the least direct gap of 4.85 eV.", "Some polarisation reaches 1 per μm at 5.24 eV, and at 5.57 eV all of them do, a spread of 0.33 eV. By axis, it is first reached at 5.24 eV along a, 5.44 eV along b and 5.57 eV along c.", "Up to 12 eV, the mean ε₂, smoothed, has a peak of 8.7 at 7.4 eV.", "The onsets share the error of HSE06's gap. In our tests on crystals other than halides to which it gave 4 to 6 eV, HSE06 missed 14 measured band gaps by 0.4 eV on average, nearly always too narrow, and 28 edges of absorption by as much, either way."]}, "run_times": {"this_property": ["HSE06 single point with band energies (32 atoms, 18 k-points, bands at 6 k-points): 18 s on 16 vCPUs (AMD EPYC).", "r²SCAN single point with independent-particle optics, 2 runs (32 atoms, 72 k-points): 12 s (1 k-point for the optics, 49 empty bands) and 7.8 min (78 empty bands) on 4 vCPUs (AMD EPYC).", "Together these used 37 vCPU-minutes."]}}